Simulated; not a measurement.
{"material": "amorphous Nb₀.₇Si₀.₃O₂.₃₅ on GaN", "family": "amorphous insulators on GaN and silicon carbide", "design": {"channel": "GaN", "host": "Nb", "guest": "Si", "share": 0.3, "nitrogen": 0}, "what": "one periodic stack of amorphous Nb₀.₇Si₀.₃O₂.₃₅ and GaN(0001), with two interfaces", "formula": "Ga120Nb24H18N120O89Si10", "method": "Quenched from the melt with the learned potential PET-MAD, and partly relaxed in r²SCAN with the channel's inner planes held. The barriers use this stack's line-up, HSE06 edges for the channel, and dielectric-dependent PBE0 edges for the vibrating glass. The channel is two mirrored halves, whose backs are capped with hydrogen and face each other across a gap.", "check_against_measurements": {"summary": "Barriers for holes were compared with 18 photoemission values from three groups, mostly of simple oxides on GaN. A change of insulator within one group's values was 0.63 eV off, against 1.03 eV for predicting no change, but among the metal oxides alone it was hardly better than predicting no change. Barriers for electrons failed the same check (1.6 eV off, no better than no change), and oxynitrides, the interface's own dipole and the other properties are unchecked.", "properties": {"barrier for holes": {"bar": "missed, with an error in a change of 0.63 eV, where 0.5 was allowed and predicting no change gives 1.03", "least_change_taken_as_resolved": "0.65 eV"}}, "failed": {"barrier for electrons": "an error in a change of 1.63 eV, against a bar of 0.50 and 1.60 for predicting no change"}}, "known_limit": "Against 12 measured cases on GaN and SiC, ten of this method's conduction edges were within about 0.8 eV, as often high as low. MgO's was about 3 eV too low, and that of an oxide of Al and Ti 1.5 eV too high. So a change in the barrier for electrons between insulators was no better than predicting none.", "caveats": ["By our own rule, a cell is partly crystallised if its cations' strongest Bragg peak is over half a perfect crystal's. Glassy ones have 0.15 to 0.4 of it, and some lie between.", "The hybrid's gaps of these glasses can miss those of real films by about 2 eV either way. Silica's is 9.9 eV against a measured 8.9 (Afanas'ev and Stesmans, 2000), and MgO's barriers on GaN are 2.3 eV for holes and 0.1 for electrons, against a measured 1.2 and 2.8 (Supardan and colleagues, 2019)."], "quench_ps": 13.8, "partly_crystallised": false, "strongest_bragg_peak_of_the_cations": 0.245, "barriers_ev": {"electrons": 2.261, "holes": 0.299}, "r2scan_gap_at_one_k_point_ev": 0.296, "largest_force_left_ev_angstrom": 0.077, "structure_from_learned_potential": {"lattice_angstrom": [[9.567, 5.524, 0.0], [-9.567, 5.524, 0.0], [0.0, 0.0, 50.759]], "sites_fractional": [["Ga", 0.0002, 0.4981, 0.5513], ["Ga", 0.1728, 0.8273, 0.5561], ["Ga", 0.0014, 0.0001, 0.553], ["Ga", 0.1653, 0.3354, 0.5529], ["Ga", 0.3356, 0.6678, 0.5506], ["Ga", 0.3356, 0.1674, 0.5472], ["Ga", 0.5019, 0.502, 0.5555], ["Ga", 0.6675, 0.8342, 0.5457], ["Ga", 0.5106, 0.0045, 0.5535], ["Ga", 0.6708, 0.3349, 0.5527], ["Ga", 0.8382, 0.669, 0.5518], ["Ga", 0.837, 0.1708, 0.548], ["N", 0.1681, 0.6662, 0.5395], ["N", 0.3375, 0.9991, 0.5422], ["N", 0.1683, 0.1678, 0.5404], ["N", 0.3365, 0.4985, 0.541], ["N", 0.503, 0.8377, 0.5387], ["N", 0.5022, 0.3361, 0.5408], ["N", 0.6674, 0.6662, 0.5402], ["N", 0.8362, 0.9992, 0.5388], ["N", 0.6678, 0.1706, 0.5387], ["N", 0.8337, 0.5013, 0.5393], ["N", 0.0091, 0.8364, 0.5419], ["N", 0.0052, 0.3365, 0.5378], ["Ga", 0.1662, 0.6667, 0.5014], ["Ga", 0.3334, 0.9977, 0.5018], ["Ga", 0.1657, 0.1672, 0.5011], ["Ga", 0.3339, 0.4992, 0.502], ["Ga", 0.4992, 0.8341, 0.5003], ["Ga", 0.502, 0.3354, 0.5014], ["Ga", 0.6664, 0.6646, 0.501], ["Ga", 0.8349, 0.0007, 0.5001], ["Ga", 0.6659, 0.1674, 0.5009], ["Ga", 0.8336, 0.4997, 0.5013], ["Ga", 0.0021, 0.8337, 0.5023], ["Ga", 0.0017, 0.3351, 0.5004], ["N", 0.0, 0.5, 0.489], ["N", 0.1667, 0.8333, 0.489], ["N", 0.0, 0.0, 0.489], ["N", 0.1667, 0.3333, 0.489], ["N", 0.3333, 0.6667, 0.489], ["N", 0.3333, 0.1667, 0.489], ["N", 0.5, 0.5, 0.489], ["N", 0.6667, 0.8333, 0.489], ["N", 0.5, 0.0, 0.489], ["N", 0.6667, 0.3333, 0.489], ["N", 0.8333, 0.6667, 0.489], ["N", 0.8333, 0.1667, 0.489], ["Ga", 0.0, 0.5, 0.4504], ["Ga", 0.1667, 0.8333, 0.4504], ["Ga", 0.0, 0.0, 0.4504], ["Ga", 0.1667, 0.3333, 0.4504], ["Ga", 0.3333, 0.6667, 0.4504], ["Ga", 0.3333, 0.1667, 0.4504], ["Ga", 0.5, 0.5, 0.4504], ["Ga", 0.6667, 0.8333, 0.4504], ["Ga", 0.5, 0.0, 0.4504], ["Ga", 0.6667, 0.3333, 0.4504], ["Ga", 0.8333, 0.6667, 0.4504], ["Ga", 0.8333, 0.1667, 0.4504], ["N", 0.1667, 0.6667, 0.4378], ["N", 0.3333, 1.0, 0.4378], ["N", 0.1667, 0.1667, 0.4378], ["N", 0.3333, 0.5, 0.4378], ["N", 0.5, 0.8333, 0.4378], ["N", 0.5, 0.3333, 0.4378], ["N", 0.6667, 0.6667, 0.4378], ["N", 0.8333, 1.0, 0.4378], ["N", 0.6667, 0.1667, 0.4378], ["N", 0.8333, 0.5, 0.4378], ["N", 0.0, 0.8333, 0.4378], ["N", 1.0, 0.3333, 0.4378], ["Ga", 0.1667, 0.6667, 0.3993], ["Ga", 0.3333, 1.0, 0.3993], ["Ga", 0.1667, 0.1667, 0.3993], ["Ga", 0.3333, 0.5, 0.3993], ["Ga", 0.5, 0.8333, 0.3993], ["Ga", 0.5, 0.3333, 0.3993], ["Ga", 0.6667, 0.6667, 0.3993], ["Ga", 0.8333, 1.0, 0.3993], ["Ga", 0.6667, 0.1667, 0.3993], ["Ga", 0.8333, 0.5, 0.3993], ["Ga", 0.0, 0.8333, 0.3993], ["Ga", 1.0, 0.3333, 0.3993], ["N", 0.0, 0.5, 0.3866], ["N", 0.1667, 0.8333, 0.3866], ["N", 0.0, 0.0, 0.3866], ["N", 0.1667, 0.3333, 0.3866], ["N", 0.3333, 0.6667, 0.3866], ["N", 0.3333, 0.1667, 0.3866], ["N", 0.5, 0.5, 0.3866], ["N", 0.6667, 0.8333, 0.3866], ["N", 0.5, 0.0, 0.3866], ["N", 0.6667, 0.3333, 0.3866], ["N", 0.8333, 0.6667, 0.3866], ["N", 0.8333, 0.1667, 0.3866], ["Ga", 0.0, 0.5, 0.3481], ["Ga", 0.1667, 0.8333, 0.3481], ["Ga", 0.0, 0.0, 0.3481], ["Ga", 0.1667, 0.3333, 0.3481], ["Ga", 0.3333, 0.6667, 0.3481], ["Ga", 0.3333, 0.1667, 0.3481], ["Ga", 0.5, 0.5, 0.3481], ["Ga", 0.6667, 0.8333, 0.3481], ["Ga", 0.5, 0.0, 0.3481], ["Ga", 0.6667, 0.3333, 0.3481], ["Ga", 0.8333, 0.6667, 0.3481], ["Ga", 0.8333, 0.1667, 0.3481], ["N", 0.1667, 0.6667, 0.3355], ["N", 0.3333, 1.0, 0.3355], ["N", 0.1667, 0.1667, 0.3355], ["N", 0.3333, 0.5, 0.3355], ["N", 0.5, 0.8333, 0.3355], ["N", 0.5, 0.3333, 0.3355], ["N", 0.6667, 0.6667, 0.3355], ["N", 0.8333, 1.0, 0.3355], ["N", 0.6667, 0.1667, 0.3355], ["N", 0.8333, 0.5, 0.3355], ["N", 0.0, 0.8333, 0.3355], ["N", 1.0, 0.3333, 0.3355], ["H", 0.3333, 1.0, 0.3154], ["H", 0.1667, 0.1667, 0.3154], ["H", 0.3333, 0.5, 0.3154], ["H", 0.5, 0.8333, 0.3154], ["H", 0.6667, 0.6667, 0.3154], ["H", 0.6667, 0.1667, 0.3154], ["H", 0.8333, 0.5, 0.3154], ["H", 0.0, 0.8333, 0.3154], ["H", 1.0, 0.3333, 0.3154], ["Ga", 0.001, 0.5058, 0.0009], ["Ga", 0.171, 0.8426, 0.0005], ["Ga", 0.0008, 0.0006, 1.0], ["Ga", 0.166, 0.3386, 0.0005], ["Ga", 0.3317, 0.6699, 1.0], ["Ga", 0.3317, 0.1783, 0.999], ["Ga", 0.503, 0.5071, 0.9984], ["Ga", 0.6646, 0.8358, 0.0015], ["Ga", 0.4981, 0.0022, 0.0019], ["Ga", 0.6643, 0.332, 0.999], ["Ga", 0.8355, 0.6708, 0.9998], ["Ga", 0.8332, 0.1662, 0.9998], ["N", 0.1678, 0.6738, 0.0132], ["N", 0.3344, 0.0118, 0.0126], ["N", 0.1629, 0.1694, 0.0129], ["N", 0.3365, 0.5058, 0.0127], ["N", 0.4978, 0.8357, 0.0138], ["N", 0.5024, 0.3401, 0.012], ["N", 0.6673, 0.669, 0.0123], ["N", 0.8341, 0.0005, 0.0127], ["N", 0.6678, 0.1681, 0.0125], ["N", 0.8297, 0.5001, 0.0118], ["N", 0.0022, 0.835, 0.013], ["N", 0.9978, 0.3361, 0.0122], ["Ga", 0.1675, 0.668, 0.0513], ["Ga", 0.3332, 0.0019, 0.0511], ["Ga", 0.1664, 0.1668, 0.051], ["Ga", 0.3345, 0.5012, 0.0509], ["Ga", 0.4992, 0.8331, 0.0516], ["Ga", 0.5003, 0.3343, 0.0505], ["Ga", 0.6662, 0.6661, 0.0509], ["Ga", 0.8339, 0.0001, 0.0511], ["Ga", 0.6672, 0.1672, 0.051], ["Ga", 0.8324, 0.4998, 0.0507], ["Ga", 0.0005, 0.8335, 0.0512], ["Ga", 0.9999, 0.3335, 0.0509], ["N", 0.0, 0.5, 0.0638], ["N", 0.1667, 0.8333, 0.0638], ["N", 0.0, 0.0, 0.0638], ["N", 0.1667, 0.3333, 0.0638], ["N", 0.3333, 0.6667, 0.0638], ["N", 0.3333, 0.1667, 0.0638], ["N", 0.5, 0.5, 0.0638], ["N", 0.6667, 0.8333, 0.0638], ["N", 0.5, 0.0, 0.0638], ["N", 0.6667, 0.3333, 0.0638], ["N", 0.8333, 0.6667, 0.0638], ["N", 0.8333, 0.1667, 0.0638], ["Ga", 0.0, 0.5, 0.1023], ["Ga", 0.1667, 0.8333, 0.1023], ["Ga", 0.0, 0.0, 0.1023], ["Ga", 0.1667, 0.3333, 0.1023], ["Ga", 0.3333, 0.6667, 0.1023], ["Ga", 0.3333, 0.1667, 0.1023], ["Ga", 0.5, 0.5, 0.1023], ["Ga", 0.6667, 0.8333, 0.1023], ["Ga", 0.5, 0.0, 0.1023], ["Ga", 0.6667, 0.3333, 0.1023], ["Ga", 0.8333, 0.6667, 0.1023], ["Ga", 0.8333, 0.1667, 0.1023], ["N", 0.1667, 0.6667, 0.1149], ["N", 0.3333, 1.0, 0.1149], ["N", 0.1667, 0.1667, 0.1149], ["N", 0.3333, 0.5, 0.1149], ["N", 0.5, 0.8333, 0.1149], ["N", 0.5, 0.3333, 0.1149], ["N", 0.6667, 0.6667, 0.1149], ["N", 0.8333, 1.0, 0.1149], ["N", 0.6667, 0.1667, 0.1149], ["N", 0.8333, 0.5, 0.1149], ["N", 0.0, 0.8333, 0.1149], ["N", 1.0, 0.3333, 0.1149], ["Ga", 0.1667, 0.6667, 0.1535], ["Ga", 0.3333, 1.0, 0.1535], ["Ga", 0.1667, 0.1667, 0.1535], ["Ga", 0.3333, 0.5, 0.1535], ["Ga", 0.5, 0.8333, 0.1535], ["Ga", 0.5, 0.3333, 0.1535], ["Ga", 0.6667, 0.6667, 0.1535], ["Ga", 0.8333, 1.0, 0.1535], ["Ga", 0.6667, 0.1667, 0.1535], ["Ga", 0.8333, 0.5, 0.1535], ["Ga", 0.0, 0.8333, 0.1535], ["Ga", 1.0, 0.3333, 0.1535], ["N", 0.0, 0.5, 0.1661], ["N", 0.1667, 0.8333, 0.1661], ["N", 0.0, 0.0, 0.1661], ["N", 0.1667, 0.3333, 0.1661], ["N", 0.3333, 0.6667, 0.1661], ["N", 0.3333, 0.1667, 0.1661], ["N", 0.5, 0.5, 0.1661], ["N", 0.6667, 0.8333, 0.1661], ["N", 0.5, 0.0, 0.1661], ["N", 0.6667, 0.3333, 0.1661], ["N", 0.8333, 0.6667, 0.1661], ["N", 0.8333, 0.1667, 0.1661], ["Ga", 0.0, 0.5, 0.2047], ["Ga", 0.1667, 0.8333, 0.2047], ["Ga", 0.0, 0.0, 0.2047], ["Ga", 0.1667, 0.3333, 0.2047], ["Ga", 0.3333, 0.6667, 0.2047], ["Ga", 0.3333, 0.1667, 0.2047], ["Ga", 0.5, 0.5, 0.2047], ["Ga", 0.6667, 0.8333, 0.2047], ["Ga", 0.5, 0.0, 0.2047], ["Ga", 0.6667, 0.3333, 0.2047], ["Ga", 0.8333, 0.6667, 0.2047], ["Ga", 0.8333, 0.1667, 0.2047], ["N", 0.1667, 0.6667, 0.2173], ["N", 0.3333, 1.0, 0.2173], ["N", 0.1667, 0.1667, 0.2173], ["N", 0.3333, 0.5, 0.2173], ["N", 0.5, 0.8333, 0.2173], ["N", 0.5, 0.3333, 0.2173], ["N", 0.6667, 0.6667, 0.2173], ["N", 0.8333, 1.0, 0.2173], ["N", 0.6667, 0.1667, 0.2173], ["N", 0.8333, 0.5, 0.2173], ["N", 0.0, 0.8333, 0.2173], ["N", 1.0, 0.3333, 0.2173], ["H", 0.3333, 1.0, 0.2374], ["H", 0.1667, 0.1667, 0.2374], ["H", 0.3333, 0.5, 0.2374], ["H", 0.5, 0.8333, 0.2374], ["H", 0.6667, 0.6667, 0.2374], ["H", 0.6667, 0.1667, 0.2374], ["H", 0.8333, 0.5, 0.2374], ["H", 0.0, 0.8333, 0.2374], ["H", 1.0, 0.3333, 0.2374], ["O", 0.3245, 0.8351, 0.9263], ["O", 0.4726, 0.9824, 0.9657], ["O", 0.6621, 0.0962, 0.7778], ["O", 0.3418, 0.0893, 0.645], ["O", 0.0642, 0.7957, 0.7931], ["O", 0.7953, 0.1032, 0.8806], ["Si", 0.4103, 0.8021, 0.7515], ["Nb", 0.7096, 0.1316, 0.6123], ["O", 0.3823, 0.1125, 0.7198], ["O", 0.9709, 0.3916, 0.7908], ["O", 0.4059, 0.0977, 0.9284], ["O", 0.1248, 0.5832, 0.6299], ["O", 0.582, 0.393, 0.9175], ["O", 0.4654, 0.013, 0.6824], ["Si", 0.4482, 0.0325, 0.6521], ["O", 0.2083, 0.6677, 0.8308], ["Nb", 0.9957, 0.1693, 0.609], ["Si", 0.4602, 0.0234, 0.7144], ["O", 0.3934, 0.8834, 0.6363], ["O", 0.162, 0.543, 0.918], ["O", 0.5669, 0.0241, 0.5881], ["O", 0.3191, 0.6355, 0.7506], ["O", 0.8238, 0.2988, 0.8406], ["Nb", 0.1102, 0.0405, 0.8794], ["O", 0.6439, 0.2952, 0.9629], ["O", 0.0875, 0.3494, 0.7466], ["O", 0.3051, 0.956, 0.8221], ["Si", 0.7982, 0.9951, 0.8588], ["Nb", 0.0115, 0.1163, 0.757], ["O", 0.0521, 0.816, 0.8566], ["O", 0.558, 0.126, 0.8297], ["O", 0.0707, 0.6261, 0.7544], ["O", 0.9194, 0.3041, 0.6251], ["Nb", 0.1396, 0.7934, 0.8246], ["O", 0.3713, 0.8659, 0.7256], ["O", 0.8486, 0.1823, 0.5831], ["Si", 0.3435, 0.9597, 0.9465], ["O", 0.0868, 0.9661, 0.912], ["O", 0.3745, 0.6977, 0.5852], ["Nb", 0.2542, 0.1931, 0.6551], ["O", 0.5461, 0.5684, 0.8796], ["O", 0.3238, 0.6934, 0.964], ["O", 0.3255, 0.3897, 0.9212], ["O", 0.9313, 0.594, 0.8283], ["O", 0.4402, 0.1626, 0.7792], ["O", 0.7519, 0.6849, 0.9161], ["O", 0.5797, 0.8681, 0.7492], ["O", 0.658, 0.8407, 0.861], ["Nb", 0.136, 0.5017, 0.7656], ["O", 0.2846, 0.0778, 0.866], ["O", 0.1969, 0.8755, 0.9632], ["O", 0.0064, 0.9753, 0.9642], ["O", 0.8384, 0.0818, 0.7424], ["O", 0.9912, 0.0287, 0.5883], ["O", 0.3835, 0.8703, 0.7779], ["Nb", 0.4324, 0.4737, 0.6284], ["O", 0.0118, 0.2358, 0.92], ["Si", 0.9758, 0.4675, 0.6175], ["Si", 0.5956, 0.6775, 0.8547], ["O", 0.4679, 0.6233, 0.8339], ["O", 0.8571, 0.5011, 0.6287], ["O", 0.7245, 0.6613, 0.8426], ["Si", 0.2178, 0.0658, 0.7185], ["O", 0.8308, 0.1412, 0.9639], ["O", 0.4832, 0.4961, 0.9606], ["O", 0.8192, 0.0629, 0.8298], ["Nb", 0.4855, 0.055, 0.7951], ["O", 0.1947, 0.3644, 0.9652], ["O", 0.1243, 0.9003, 0.7245], ["O", 0.6252, 0.5333, 0.6373], ["O", 0.3226, 0.2913, 0.6174], ["O", 0.2112, 0.8064, 0.5909], ["O", 0.3283, 0.2213, 0.9638], ["O", 0.9985, 0.38, 0.882], ["O", 0.0143, 0.1727, 0.7911], ["O", 0.84, 0.9417, 0.9249], ["O", 0.1961, 0.1025, 0.6874], ["O", 0.7802, 0.2678, 0.9186], ["Nb", 0.8272, 0.1036, 0.9287], ["O", 0.4159, 0.8964, 0.8683], ["Nb", 0.9318, 0.838, 0.9388], ["O", 0.492, 0.6859, 0.9193], ["O", 0.85, 0.6718, 0.7429], ["Nb", 0.1386, 0.6625, 0.9401], ["Nb", 0.2685, 0.5381, 0.8327], ["O", 0.1017, 0.3459, 0.8343], ["Nb", 0.017, 0.7725, 0.7533], ["O", 0.1295, 0.3149, 0.5886], ["Nb", 0.9384, 0.2566, 0.8162], ["Nb", 0.1654, 0.3883, 0.9003], ["Nb", 0.7187, 0.5103, 0.6085], ["Nb", 0.5003, 0.8204, 0.942], ["O", 0.8408, 0.6992, 0.9642], ["O", 0.8253, 0.6641, 0.5878], ["O", 0.9836, 0.9423, 0.7623], ["Si", 0.6787, 0.038, 0.7493], ["O", 0.8139, 0.4847, 0.8777], ["O", 0.6694, 0.3409, 0.5893], ["O", 0.0199, 0.717, 0.9253], ["O", 0.5922, 0.1981, 0.8844], ["O", 0.1735, 0.1607, 0.7354], ["O", 0.3741, 0.6008, 0.6289], ["O", 0.0781, 0.1548, 0.6408], ["Nb", 0.45, 0.0625, 0.8611], ["Nb", 0.29, 0.7283, 0.6142], ["O", 0.9287, 0.9667, 0.8637], ["O", 0.5994, 0.1455, 0.6395], ["Nb", 0.569, 0.5627, 0.9162], ["O", 0.9902, 0.4948, 0.5864], ["O", 0.5343, 0.5081, 0.5911], ["Si", 0.3258, 0.3581, 0.9532], ["O", 0.1516, 0.221, 0.8809], ["O", 0.3684, 0.3802, 0.6636], ["O", 0.252, 0.5049, 0.7966], ["O", 0.6174, 0.0975, 0.7261], ["O", 0.022, 0.5447, 0.9657], ["Nb", 0.6006, 0.2443, 0.9283], ["O", 0.2647, 0.4943, 0.8708], ["Nb", 0.8703, 0.6382, 0.8563], ["O", 0.7856, 0.0307, 0.6236], ["O", 0.6256, 0.8239, 0.9661], ["O", 0.6156, 0.9915, 0.9244], ["Nb", 0.8122, 0.2997, 0.877]]}, "structure_after_r2scan": {"lattice_angstrom": [[9.567, 5.524, 0.0], [-9.567, 5.524, 0.0], [0.0, 0.0, 50.759]], "sites_fractional": [["Ga", 0.9985, 0.4956, 0.552], ["Ga", 0.1707, 0.8234, 0.5568], ["Ga", 0.9984, 0.9966, 0.5535], ["Ga", 0.1615, 0.3314, 0.5541], ["Ga", 0.3344, 0.6652, 0.5512], ["Ga", 0.3338, 0.1652, 0.5481], ["Ga", 0.4983, 0.4976, 0.5555], ["Ga", 0.6656, 0.8321, 0.5466], ["Ga", 0.5079, 0.002, 0.5539], ["Ga", 0.6685, 0.3308, 0.5533], ["Ga", 0.835, 0.6658, 0.5527], ["Ga", 0.8342, 0.1676, 0.5484], ["N", 0.1667, 0.6632, 0.5396], ["N", 0.3347, 0.9964, 0.5423], ["N", 0.166, 0.1647, 0.5408], ["N", 0.3328, 0.4945, 0.5411], ["N", 0.5014, 0.8358, 0.5389], ["N", 0.501, 0.3327, 0.5407], ["N", 0.6648, 0.6637, 0.5403], ["N", 0.8343, 0.9966, 0.5387], ["N", 0.6656, 0.1677, 0.5387], ["N", 0.8319, 0.4987, 0.5399], ["N", 0.0064, 0.8326, 0.5422], ["N", 0.003, 0.334, 0.5382], ["Ga", 0.1661, 0.6663, 0.5017], ["Ga", 0.3331, 0.9974, 0.5021], ["Ga", 0.1655, 0.1671, 0.5016], ["Ga", 0.3331, 0.4985, 0.5023], ["Ga", 0.4991, 0.8341, 0.5006], ["Ga", 0.5017, 0.3347, 0.5016], ["Ga", 0.6662, 0.6645, 0.5013], ["Ga", 0.8345, 0.0003, 0.5004], ["Ga", 0.6657, 0.1672, 0.501], ["Ga", 0.8333, 0.4994, 0.5017], ["Ga", 0.0018, 0.8331, 0.5027], ["Ga", 0.0017, 0.335, 0.5008], ["N", 0.0, 0.5, 0.489], ["N", 0.1667, 0.8333, 0.489], ["N", 0.0, 0.0, 0.489], ["N", 0.1667, 0.3333, 0.489], ["N", 0.3333, 0.6667, 0.489], ["N", 0.3333, 0.1667, 0.489], ["N", 0.5, 0.5, 0.489], ["N", 0.6667, 0.8333, 0.489], ["N", 0.5, 0.0, 0.489], ["N", 0.6667, 0.3333, 0.489], ["N", 0.8333, 0.6667, 0.489], ["N", 0.8333, 0.1667, 0.489], ["Ga", 0.0, 0.5, 0.4504], ["Ga", 0.1667, 0.8333, 0.4504], ["Ga", 0.0, 0.0, 0.4504], ["Ga", 0.1667, 0.3333, 0.4504], ["Ga", 0.3333, 0.6667, 0.4504], ["Ga", 0.3333, 0.1667, 0.4504], ["Ga", 0.5, 0.5, 0.4504], ["Ga", 0.6667, 0.8333, 0.4504], ["Ga", 0.5, 0.0, 0.4504], ["Ga", 0.6667, 0.3333, 0.4504], ["Ga", 0.8333, 0.6667, 0.4504], ["Ga", 0.8333, 0.1667, 0.4504], ["N", 0.1667, 0.6667, 0.4378], ["N", 0.3333, 1.0, 0.4378], ["N", 0.1667, 0.1667, 0.4378], ["N", 0.3333, 0.5, 0.4378], ["N", 0.5, 0.8333, 0.4378], ["N", 0.5, 0.3333, 0.4378], ["N", 0.6667, 0.6667, 0.4378], ["N", 0.8333, 1.0, 0.4378], ["N", 0.6667, 0.1667, 0.4378], ["N", 0.8333, 0.5, 0.4378], ["N", 0.0, 0.8333, 0.4378], ["N", 1.0, 0.3333, 0.4378], ["Ga", 0.1667, 0.6667, 0.3993], ["Ga", 0.3333, 1.0, 0.3993], ["Ga", 0.1667, 0.1667, 0.3993], ["Ga", 0.3333, 0.5, 0.3993], ["Ga", 0.5, 0.8333, 0.3993], ["Ga", 0.5, 0.3333, 0.3993], ["Ga", 0.6667, 0.6667, 0.3993], ["Ga", 0.8333, 1.0, 0.3993], ["Ga", 0.6667, 0.1667, 0.3993], ["Ga", 0.8333, 0.5, 0.3993], ["Ga", 0.0, 0.8333, 0.3993], ["Ga", 1.0, 0.3333, 0.3993], ["N", 0.0, 0.5, 0.3866], ["N", 0.1667, 0.8333, 0.3866], ["N", 0.0, 0.0, 0.3866], ["N", 0.1667, 0.3333, 0.3866], ["N", 0.3333, 0.6667, 0.3866], ["N", 0.3333, 0.1667, 0.3866], ["N", 0.5, 0.5, 0.3866], ["N", 0.6667, 0.8333, 0.3866], ["N", 0.5, 0.0, 0.3866], ["N", 0.6667, 0.3333, 0.3866], ["N", 0.8333, 0.6667, 0.3866], ["N", 0.8333, 0.1667, 0.3866], ["Ga", 0.0, 0.5, 0.3481], ["Ga", 0.1667, 0.8333, 0.3481], ["Ga", 0.0, 0.0, 0.3481], ["Ga", 0.1667, 0.3333, 0.3481], ["Ga", 0.3333, 0.6667, 0.3481], ["Ga", 0.3333, 0.1667, 0.3481], ["Ga", 0.5, 0.5, 0.3481], ["Ga", 0.6667, 0.8333, 0.3481], ["Ga", 0.5, 0.0, 0.3481], ["Ga", 0.6667, 0.3333, 0.3481], ["Ga", 0.8333, 0.6667, 0.3481], ["Ga", 0.8333, 0.1667, 0.3481], ["N", 0.1667, 0.6667, 0.3355], ["N", 0.3333, 1.0, 0.3355], ["N", 0.1667, 0.1667, 0.3355], ["N", 0.3333, 0.5, 0.3355], ["N", 0.5, 0.8333, 0.3355], ["N", 0.5, 0.3333, 0.3355], ["N", 0.6667, 0.6667, 0.3355], ["N", 0.8333, 1.0, 0.3355], ["N", 0.6667, 0.1667, 0.3355], ["N", 0.8333, 0.5, 0.3355], ["N", 0.0, 0.8333, 0.3355], ["N", 1.0, 0.3333, 0.3355], ["H", 0.3333, 1.0, 0.3154], ["H", 0.1667, 0.1667, 0.3154], ["H", 0.3333, 0.5, 0.3154], ["H", 0.5, 0.8333, 0.3154], ["H", 0.6667, 0.6667, 0.3154], ["H", 0.6667, 0.1667, 0.3154], ["H", 0.8333, 0.5, 0.3154], ["H", 0.0, 0.8333, 0.3154], ["H", 1.0, 0.3333, 0.3154], ["Ga", 0.0009, 0.504, 0.001], ["Ga", 0.1702, 0.8404, 0.0005], ["Ga", 0.0001, 0.9981, 0.9997], ["Ga", 0.1657, 0.3366, 0.0005], ["Ga", 0.3315, 0.6685, 1.0], ["Ga", 0.3311, 0.1761, 0.9992], ["Ga", 0.5021, 0.5047, 0.9984], ["Ga", 0.6633, 0.834, 0.0015], ["Ga", 0.4973, 0.0002, 0.0018], ["Ga", 0.6633, 0.3293, 0.9985], ["Ga", 0.8348, 0.669, 0.0003], ["Ga", 0.8331, 0.1643, 0.9994], ["N", 0.1676, 0.6724, 0.0133], ["N", 0.3338, 0.0099, 0.0127], ["N", 0.162, 0.1672, 0.0129], ["N", 0.336, 0.5044, 0.0128], ["N", 0.4969, 0.8343, 0.014], ["N", 0.5025, 0.3381, 0.012], ["N", 0.6664, 0.6675, 0.0124], ["N", 0.8336, 0.9987, 0.0126], ["N", 0.6676, 0.1662, 0.0123], ["N", 0.8291, 0.4977, 0.0118], ["N", 0.0021, 0.8335, 0.0133], ["N", 0.9974, 0.3341, 0.0122], ["Ga", 0.1675, 0.6679, 0.0512], ["Ga", 0.3331, 0.0018, 0.051], ["Ga", 0.166, 0.1664, 0.0509], ["Ga", 0.3344, 0.5011, 0.0508], ["Ga", 0.4991, 0.833, 0.0516], ["Ga", 0.5005, 0.3342, 0.0504], ["Ga", 0.666, 0.6659, 0.0508], ["Ga", 0.8339, 1.0, 0.0509], ["Ga", 0.6672, 0.167, 0.0508], ["Ga", 0.8321, 0.4993, 0.0505], ["Ga", 0.0005, 0.8335, 0.0511], ["Ga", 0.9998, 0.3331, 0.0508], ["N", 0.0, 0.5, 0.0638], ["N", 0.1667, 0.8333, 0.0638], ["N", 0.0, 0.0, 0.0638], ["N", 0.1667, 0.3333, 0.0638], ["N", 0.3333, 0.6667, 0.0638], ["N", 0.3333, 0.1667, 0.0638], ["N", 0.5, 0.5, 0.0638], ["N", 0.6667, 0.8333, 0.0638], ["N", 0.5, 0.0, 0.0638], ["N", 0.6667, 0.3333, 0.0638], ["N", 0.8333, 0.6667, 0.0638], ["N", 0.8333, 0.1667, 0.0638], ["Ga", 0.0, 0.5, 0.1023], ["Ga", 0.1667, 0.8333, 0.1023], ["Ga", 0.0, 0.0, 0.1023], ["Ga", 0.1667, 0.3333, 0.1023], ["Ga", 0.3333, 0.6667, 0.1023], ["Ga", 0.3333, 0.1667, 0.1023], ["Ga", 0.5, 0.5, 0.1023], ["Ga", 0.6667, 0.8333, 0.1023], ["Ga", 0.5, 0.0, 0.1023], ["Ga", 0.6667, 0.3333, 0.1023], ["Ga", 0.8333, 0.6667, 0.1023], ["Ga", 0.8333, 0.1667, 0.1023], ["N", 0.1667, 0.6667, 0.1149], ["N", 0.3333, 1.0, 0.1149], ["N", 0.1667, 0.1667, 0.1149], ["N", 0.3333, 0.5, 0.1149], ["N", 0.5, 0.8333, 0.1149], ["N", 0.5, 0.3333, 0.1149], ["N", 0.6667, 0.6667, 0.1149], ["N", 0.8333, 1.0, 0.1149], ["N", 0.6667, 0.1667, 0.1149], ["N", 0.8333, 0.5, 0.1149], ["N", 0.0, 0.8333, 0.1149], ["N", 1.0, 0.3333, 0.1149], ["Ga", 0.1667, 0.6667, 0.1535], ["Ga", 0.3333, 1.0, 0.1535], ["Ga", 0.1667, 0.1667, 0.1535], ["Ga", 0.3333, 0.5, 0.1535], ["Ga", 0.5, 0.8333, 0.1535], ["Ga", 0.5, 0.3333, 0.1535], ["Ga", 0.6667, 0.6667, 0.1535], ["Ga", 0.8333, 1.0, 0.1535], ["Ga", 0.6667, 0.1667, 0.1535], ["Ga", 0.8333, 0.5, 0.1535], ["Ga", 0.0, 0.8333, 0.1535], ["Ga", 1.0, 0.3333, 0.1535], ["N", 0.0, 0.5, 0.1661], ["N", 0.1667, 0.8333, 0.1661], ["N", 0.0, 0.0, 0.1661], ["N", 0.1667, 0.3333, 0.1661], ["N", 0.3333, 0.6667, 0.1661], ["N", 0.3333, 0.1667, 0.1661], ["N", 0.5, 0.5, 0.1661], ["N", 0.6667, 0.8333, 0.1661], ["N", 0.5, 0.0, 0.1661], ["N", 0.6667, 0.3333, 0.1661], ["N", 0.8333, 0.6667, 0.1661], ["N", 0.8333, 0.1667, 0.1661], ["Ga", 0.0, 0.5, 0.2047], ["Ga", 0.1667, 0.8333, 0.2047], ["Ga", 0.0, 0.0, 0.2047], ["Ga", 0.1667, 0.3333, 0.2047], ["Ga", 0.3333, 0.6667, 0.2047], ["Ga", 0.3333, 0.1667, 0.2047], ["Ga", 0.5, 0.5, 0.2047], ["Ga", 0.6667, 0.8333, 0.2047], ["Ga", 0.5, 0.0, 0.2047], ["Ga", 0.6667, 0.3333, 0.2047], ["Ga", 0.8333, 0.6667, 0.2047], ["Ga", 0.8333, 0.1667, 0.2047], ["N", 0.1667, 0.6667, 0.2173], ["N", 0.3333, 1.0, 0.2173], ["N", 0.1667, 0.1667, 0.2173], ["N", 0.3333, 0.5, 0.2173], ["N", 0.5, 0.8333, 0.2173], ["N", 0.5, 0.3333, 0.2173], ["N", 0.6667, 0.6667, 0.2173], ["N", 0.8333, 1.0, 0.2173], ["N", 0.6667, 0.1667, 0.2173], ["N", 0.8333, 0.5, 0.2173], ["N", 0.0, 0.8333, 0.2173], ["N", 1.0, 0.3333, 0.2173], ["H", 0.3333, 1.0, 0.2374], ["H", 0.1667, 0.1667, 0.2374], ["H", 0.3333, 0.5, 0.2374], ["H", 0.5, 0.8333, 0.2374], ["H", 0.6667, 0.6667, 0.2374], ["H", 0.6667, 0.1667, 0.2374], ["H", 0.8333, 0.5, 0.2374], ["H", 0.0, 0.8333, 0.2374], ["H", 1.0, 0.3333, 0.2374], ["O", 0.3231, 0.8291, 0.9264], ["O", 0.468, 0.976, 0.966], ["O", 0.6522, 0.0622, 0.7768], ["O", 0.3221, 0.0582, 0.6463], ["O", 0.0665, 0.7808, 0.7916], ["O", 0.7929, 0.0902, 0.8809], ["Si", 0.3982, 0.7703, 0.7515], ["Nb", 0.6994, 0.1338, 0.6127], ["O", 0.3688, 0.0859, 0.7172], ["O", 0.9619, 0.3658, 0.7897], ["O", 0.403, 0.0918, 0.9286], ["O", 0.1137, 0.5795, 0.6318], ["O", 0.5812, 0.3839, 0.9175], ["O", 0.4523, 0.9762, 0.6822], ["Si", 0.4339, 0.0079, 0.6527], ["O", 0.199, 0.6447, 0.8329], ["Nb", 0.9793, 0.1552, 0.609], ["Si", 0.4458, 0.9944, 0.7143], ["O", 0.3877, 0.8629, 0.6359], ["O", 0.1666, 0.5346, 0.9182], ["O", 0.5564, 0.0241, 0.5886], ["O", 0.3075, 0.6042, 0.7487], ["O", 0.8233, 0.2812, 0.8399], ["Nb", 0.1091, 0.028, 0.8796], ["O", 0.6409, 0.2853, 0.9626], ["O", 0.0738, 0.3179, 0.7458], ["O", 0.305, 0.9315, 0.823], ["Si", 0.7951, 0.9803, 0.8593], ["Nb", 0.0008, 0.0912, 0.7562], ["O", 0.0434, 0.7934, 0.8545], ["O", 0.5567, 0.1099, 0.8279], ["O", 0.0616, 0.6018, 0.7536], ["O", 0.9084, 0.3, 0.6251], ["Nb", 0.1355, 0.7717, 0.8234], ["O", 0.3545, 0.8425, 0.7275], ["O", 0.8393, 0.175, 0.5832], ["Si", 0.3403, 0.9535, 0.9465], ["O", 0.0835, 0.953, 0.9123], ["O", 0.3781, 0.6953, 0.5854], ["Nb", 0.2342, 0.1653, 0.6549], ["O", 0.5456, 0.5583, 0.8783], ["O", 0.3235, 0.6891, 0.9641], ["O", 0.3267, 0.3853, 0.9213], ["O", 0.9242, 0.5725, 0.8254], ["O", 0.4203, 0.115, 0.7771], ["O", 0.7438, 0.6742, 0.9181], ["O", 0.5669, 0.8371, 0.7474], ["O", 0.6553, 0.8261, 0.8616], ["Nb", 0.1235, 0.4738, 0.7642], ["O", 0.2795, 0.0555, 0.866], ["O", 0.1948, 0.8676, 0.9635], ["O", 0.004, 0.9668, 0.9643], ["O", 0.8261, 0.0509, 0.741], ["O", 0.9756, 0.0138, 0.5885], ["O", 0.3759, 0.8286, 0.7796], ["Nb", 0.4121, 0.4464, 0.6286], ["O", 0.0119, 0.2273, 0.9203], ["Si", 0.9686, 0.4647, 0.6181], ["Si", 0.5927, 0.6654, 0.8531], ["O", 0.4626, 0.6128, 0.833], ["O", 0.8472, 0.4969, 0.6282], ["O", 0.7182, 0.6481, 0.84], ["Si", 0.2044, 0.0394, 0.718], ["O", 0.8305, 0.1355, 0.9637], ["O", 0.4813, 0.4899, 0.9613], ["O", 0.8143, 0.0437, 0.83], ["Nb", 0.477, 0.0212, 0.7947], ["O", 0.1938, 0.3597, 0.9654], ["O", 0.1092, 0.874, 0.7227], ["O", 0.6068, 0.5126, 0.6376], ["O", 0.3148, 0.2647, 0.6168], ["O", 0.2034, 0.7957, 0.5913], ["O", 0.3254, 0.2156, 0.9641], ["O", 0.9954, 0.3683, 0.8821], ["O", 0.0047, 0.1437, 0.7903], ["O", 0.8349, 0.933, 0.9257], ["O", 0.1774, 0.081, 0.687], ["O", 0.7802, 0.2615, 0.9179], ["Nb", 0.8257, 0.0973, 0.9284], ["O", 0.4245, 0.8889, 0.8692], ["Nb", 0.9275, 0.8286, 0.9388], ["O", 0.4904, 0.678, 0.9195], ["O", 0.8374, 0.6434, 0.7449], ["Nb", 0.1383, 0.6539, 0.9398], ["Nb", 0.2629, 0.5185, 0.8318], ["O", 0.0971, 0.3223, 0.8335], ["Nb", 0.0075, 0.7482, 0.7528], ["O", 0.1214, 0.3024, 0.5894], ["Nb", 0.9331, 0.2342, 0.8155], ["Nb", 0.1608, 0.3782, 0.8997], ["Nb", 0.7048, 0.5009, 0.6087], ["Nb", 0.4983, 0.815, 0.9414], ["O", 0.8405, 0.6926, 0.9649], ["O", 0.8124, 0.6573, 0.5884], ["O", 0.9734, 0.9171, 0.7614], ["Si", 0.6669, 0.0069, 0.748], ["O", 0.8096, 0.4712, 0.8758], ["O", 0.667, 0.3307, 0.59], ["O", 0.0167, 0.7058, 0.9261], ["O", 0.5911, 0.1874, 0.883], ["O", 0.1683, 0.137, 0.7356], ["O", 0.3446, 0.5668, 0.627], ["O", 0.0617, 0.1369, 0.6401], ["Nb", 0.4481, 0.0479, 0.8596], ["Nb", 0.2799, 0.7117, 0.6141], ["O", 0.9265, 0.9537, 0.8647], ["O", 0.5831, 0.1289, 0.6404], ["Nb", 0.5619, 0.5509, 0.915], ["O", 0.9968, 0.4951, 0.5871], ["O", 0.5216, 0.4891, 0.5908], ["Si", 0.3249, 0.3534, 0.9532], ["O", 0.156, 0.2088, 0.8825], ["O", 0.346, 0.3542, 0.6631], ["O", 0.2394, 0.4893, 0.7956], ["O", 0.6036, 0.0688, 0.7255], ["O", 0.0251, 0.5376, 0.9659], ["Nb", 0.5992, 0.2347, 0.9278], ["O", 0.2622, 0.4781, 0.8697], ["Nb", 0.8619, 0.6191, 0.8529], ["O", 0.7731, 0.0298, 0.624], ["O", 0.6201, 0.82, 0.9664], ["O", 0.613, 0.9916, 0.9253], ["Nb", 0.8071, 0.2872, 0.876]]}, "definitions": "The barrier for holes is the channel's valence edge less the insulator's, and that for electrons is the insulator's conduction edge less the channel's. By our own rule, the glass's valence edge passes over one filled level for every 20 anions, which in oxides usually puts it 0.2 to 0.7 eV under the highest, and with nitrogen can put it further. Its conduction edge passes over up to as many empty levels that are spread over fewer than ten atoms.", "run_times": ["r²SCAN and HSE06 on the channel's crystal (4 atoms): 11 s on 16 vCPUs (Intel Xeon).", "melt, quench and vibrations of the glass with PET-MAD, 6 runs (104 atoms): 1,826 to 2,383 s each on 4 vCPUs (AMD EPYC, Intel Xeon).", "r²SCAN relaxation of the glass in the DFT code, 6 runs (104 atoms): 190 to 416 s each on 16 vCPUs (AMD EPYC).", "levels of the glass in the DFT code, once with HSE06 and twice with dielectric-dependent PBE0, 6 runs (104 atoms): 345 to 528 s each on 16 vCPUs (AMD EPYC).", "melt and quench of the insulator on the channel with PET-MAD, 10 runs (291 atoms): 692 to 1,938 s each on 16 vCPUs (AMD EPYC, Intel Xeon).", "r²SCAN relaxation of the stack in the DFT code, 10 runs (381 atoms): 486 to 2,155 s each on 16 vCPUs (AMD EPYC, Intel Xeon)."]}